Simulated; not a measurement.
{"series": "on α-cristobalite SiO₂(101) with 4.9 single silanols per nm²: first TaF₅ monomer binds at O–H and loses F as HF; and in this step HY replaces the grafted group's F with Y, releasing HF", "what_changes": "the molecule HY", "about": "These values are gathered from the members' own records, and the series may have further members that aren't given here. A pair of members is compared in the methods that have both. The methods disagree on it if two put it in opposite orders, each by more than any stated margin, and it's otherwise too close to tell if one is within that margin. Signs are counted likewise. A percentage is null where the mean size is within the margin. Agreement between methods doesn't show that they're right.", "quantities": [{"quantity": "the barrier from the lowest earlier minimum on the surface to the saddle, in eV", "methods_and_checks": ["Plane-wave PAW DFT on slabs in VASP 6.6.1, with no zero-point terms. A learned potential proposed the structures, r²SCAN+rVV10 converged them, and any other method is a single point on those. This sort of step missed our check against measurements. Against 4 measured apparent activation energies, of silanes with silica's OH and of water with Al–CH₃, with zero-point terms added, r²SCAN+rVV10 was off by 0.27 eV on average (31% of their mean size), and too low in 2. On the same structures the error was 0.26 eV (30%) in HSE06-D3(BJ), 0.28 eV (33%) in rev-vdW-DF2, 0.48 eV (56%) in RPBE. Of 5 differences over 0.3 eV between those cases, r²SCAN+rVV10 had the right sign in 3, and was off by 0.45 eV (55%) on average. One reference was measured in supercritical CO₂, and one is our slope through two measured rates. No barrier of a metal precursor, or on a nitride, was checked. As a rough test of energies, one molecule's ligand exchanges in r²SCAN+rVV10 released this share of a whole cycle's measured heat, which includes the film's condensation: 72% for Al₂O₃. These checks, and any counts of repeated searches, are from calculations in our DFT code, another code. On our DFT code's structures for 81 cases, VASP's barriers and energies differed from that code's by a mean 0.016 eV in r²SCAN+rVV10 (1.4% of their mean size), by 0.009 eV or less in HSE06-D3(BJ) and RPBE (under 1%), and by 0.031 eV in rev-vdW-DF2 (3%). In the 38 quickest of 64 cases that were repeated whole, r²SCAN+rVV10's values differed by a median 0.013 eV (1%). But three of those searches ended with another path or site, and had values up to fourfold, or 1.5 eV, apart. RPBE has no dispersion term, so can put a state that dispersion binds, as it does a large adsorbed molecule, far too high. The methods' agreement is therefore also counted without it. A value “on a cluster” is a hybrid's on the slab, corrected to the named method on a cluster that is cut from it, and so isn't independent of that hybrid's."], "members": [{"member": "H₂O", "r²SCAN+rVV10": 0.97, "HSE06-D3(BJ)": 0.94, "rev-vdW-DF2": 0.94, "RPBE": 0.81, "ωB97M-V on a cluster": 0.96}, {"member": "NH₃", "r²SCAN+rVV10": 1.5, "HSE06-D3(BJ)": 1.54, "rev-vdW-DF2": 1.46, "RPBE": 1.59, "ωB97M-V on a cluster": 1.58}], "agreement": {"margin": 0.03, "all methods but RPBE and ωB97M-V on a cluster": {"on_each_member's_sign": {"agree": 2, "disagree": 0}, "on_each_pair's_order": {"agree": 1, "disagree": 0}}, "all methods": {"on_each_member's_sign": {"agree": 2, "disagree": 0}, "on_each_pair's_order": {"agree": 1, "disagree": 0}}, "HSE06-D3(BJ) against r²SCAN+rVV10": {"on_each_member's_sign": {"agree": 2, "disagree": 0}, "on_each_pair's_order": {"agree": 1, "disagree": 0}, "mean_difference": 0.005, "mean_absolute_difference_as_percent_of_the_mean_size": 2.8, "mean_absolute_difference_in_changes_between_members_as_percent_of_their_mean_size": 13.2}, "rev-vdW-DF2 against r²SCAN+rVV10": {"on_each_member's_sign": {"agree": 2, "disagree": 0}, "on_each_pair's_order": {"agree": 1, "disagree": 0}, "mean_difference": -0.035, "mean_absolute_difference_as_percent_of_the_mean_size": 2.8, "mean_absolute_difference_in_changes_between_members_as_percent_of_their_mean_size": 1.9}, "RPBE against r²SCAN+rVV10": {"on_each_member's_sign": {"agree": 2, "disagree": 0}, "on_each_pair's_order": {"agree": 1, "disagree": 0}, "mean_difference": -0.035, "mean_absolute_difference_as_percent_of_the_mean_size": 10.1, "mean_absolute_difference_in_changes_between_members_as_percent_of_their_mean_size": 47.2}, "ωB97M-V on a cluster against r²SCAN+rVV10": {"on_each_member's_sign": {"agree": 2, "disagree": 0}, "on_each_pair's_order": {"agree": 1, "disagree": 0}, "mean_difference": 0.035, "mean_absolute_difference_as_percent_of_the_mean_size": 3.6, "mean_absolute_difference_in_changes_between_members_as_percent_of_their_mean_size": 17.0}}}, {"quantity": "the largest rise on the whole way from the reactants to the products, any desorption included, in eV", "methods_and_checks": ["Plane-wave PAW DFT on slabs in VASP 6.6.1, with no zero-point terms. A learned potential proposed the structures, r²SCAN+rVV10 converged them, and any other method is a single point on those. This sort of step missed our check against measurements. Against 4 measured apparent activation energies, of silanes with silica's OH and of water with Al–CH₃, with zero-point terms added, r²SCAN+rVV10 was off by 0.27 eV on average (31% of their mean size), and too low in 2. On the same structures the error was 0.26 eV (30%) in HSE06-D3(BJ), 0.28 eV (33%) in rev-vdW-DF2, 0.48 eV (56%) in RPBE. Of 5 differences over 0.3 eV between those cases, r²SCAN+rVV10 had the right sign in 3, and was off by 0.45 eV (55%) on average. One reference was measured in supercritical CO₂, and one is our slope through two measured rates. No barrier of a metal precursor, or on a nitride, was checked. As a rough test of energies, one molecule's ligand exchanges in r²SCAN+rVV10 released this share of a whole cycle's measured heat, which includes the film's condensation: 72% for Al₂O₃. These checks, and any counts of repeated searches, are from calculations in our DFT code, another code. On our DFT code's structures for 81 cases, VASP's barriers and energies differed from that code's by a mean 0.016 eV in r²SCAN+rVV10 (1.4% of their mean size), by 0.009 eV or less in HSE06-D3(BJ) and RPBE (under 1%), and by 0.031 eV in rev-vdW-DF2 (3%). In the 38 quickest of 64 cases that were repeated whole, r²SCAN+rVV10's values differed by a median 0.013 eV (1%). But three of those searches ended with another path or site, and had values up to fourfold, or 1.5 eV, apart. RPBE has no dispersion term, so can put a state that dispersion binds, as it does a large adsorbed molecule, far too high. The methods' agreement is therefore also counted without it. A value “on a cluster” is a hybrid's on the slab, corrected to the named method on a cluster that is cut from it, and so isn't independent of that hybrid's."], "members": [{"member": "H₂O", "r²SCAN+rVV10": 1.29, "HSE06-D3(BJ)": 1.15, "rev-vdW-DF2": 1.17, "RPBE": 0.89, "ωB97M-V on a cluster": 1.14}, {"member": "NH₃", "r²SCAN+rVV10": 2.08, "HSE06-D3(BJ)": 2.05, "rev-vdW-DF2": 1.95, "RPBE": 1.92, "ωB97M-V on a cluster": 2.05}], "agreement": {"margin": 0.03, "all methods but RPBE and ωB97M-V on a cluster": {"on_each_member's_sign": {"agree": 2, "disagree": 0}, "on_each_pair's_order": {"agree": 1, "disagree": 0}}, "all methods": {"on_each_member's_sign": {"agree": 2, "disagree": 0}, "on_each_pair's_order": {"agree": 1, "disagree": 0}}, "HSE06-D3(BJ) against r²SCAN+rVV10": {"on_each_member's_sign": {"agree": 2, "disagree": 0}, "on_each_pair's_order": {"agree": 1, "disagree": 0}, "mean_difference": -0.085, "mean_absolute_difference_as_percent_of_the_mean_size": 5.0, "mean_absolute_difference_in_changes_between_members_as_percent_of_their_mean_size": 13.9}, "rev-vdW-DF2 against r²SCAN+rVV10": {"on_each_member's_sign": {"agree": 2, "disagree": 0}, "on_each_pair's_order": {"agree": 1, "disagree": 0}, "mean_difference": -0.125, "mean_absolute_difference_as_percent_of_the_mean_size": 7.4, "mean_absolute_difference_in_changes_between_members_as_percent_of_their_mean_size": 1.3}, "RPBE against r²SCAN+rVV10": {"on_each_member's_sign": {"agree": 2, "disagree": 0}, "on_each_pair's_order": {"agree": 1, "disagree": 0}, "mean_difference": -0.28, "mean_absolute_difference_as_percent_of_the_mean_size": 16.6, "mean_absolute_difference_in_changes_between_members_as_percent_of_their_mean_size": 30.4}, "ωB97M-V on a cluster against r²SCAN+rVV10": {"on_each_member's_sign": {"agree": 2, "disagree": 0}, "on_each_pair's_order": {"agree": 1, "disagree": 0}, "mean_difference": -0.09, "mean_absolute_difference_as_percent_of_the_mean_size": 5.3, "mean_absolute_difference_in_changes_between_members_as_percent_of_their_mean_size": 15.2}}}, {"quantity": "the saddle's energy from the gas, in eV", "methods_and_checks": ["Plane-wave PAW DFT on slabs in VASP 6.6.1, with no zero-point terms. A learned potential proposed the structures, r²SCAN+rVV10 converged them, and any other method is a single point on those. This sort of step missed our check against measurements. Against 4 measured apparent activation energies, of silanes with silica's OH and of water with Al–CH₃, with zero-point terms added, r²SCAN+rVV10 was off by 0.27 eV on average (31% of their mean size), and too low in 2. On the same structures the error was 0.26 eV (30%) in HSE06-D3(BJ), 0.28 eV (33%) in rev-vdW-DF2, 0.48 eV (56%) in RPBE. Of 5 differences over 0.3 eV between those cases, r²SCAN+rVV10 had the right sign in 3, and was off by 0.45 eV (55%) on average. One reference was measured in supercritical CO₂, and one is our slope through two measured rates. No barrier of a metal precursor, or on a nitride, was checked. As a rough test of energies, one molecule's ligand exchanges in r²SCAN+rVV10 released this share of a whole cycle's measured heat, which includes the film's condensation: 72% for Al₂O₃. These checks, and any counts of repeated searches, are from calculations in our DFT code, another code. On our DFT code's structures for 81 cases, VASP's barriers and energies differed from that code's by a mean 0.016 eV in r²SCAN+rVV10 (1.4% of their mean size), by 0.009 eV or less in HSE06-D3(BJ) and RPBE (under 1%), and by 0.031 eV in rev-vdW-DF2 (3%). In the 38 quickest of 64 cases that were repeated whole, r²SCAN+rVV10's values differed by a median 0.013 eV (1%). But three of those searches ended with another path or site, and had values up to fourfold, or 1.5 eV, apart. RPBE has no dispersion term, so can put a state that dispersion binds, as it does a large adsorbed molecule, far too high. The methods' agreement is therefore also counted without it. A value “on a cluster” is a hybrid's on the slab, corrected to the named method on a cluster that is cut from it, and so isn't independent of that hybrid's."], "members": [{"member": "H₂O", "r²SCAN+rVV10": -0.04, "HSE06-D3(BJ)": 0.02, "rev-vdW-DF2": 0.0, "RPBE": 0.34, "ωB97M-V on a cluster": 0.08}, {"member": "NH₃", "r²SCAN+rVV10": 0.42, "HSE06-D3(BJ)": 0.42, "rev-vdW-DF2": 0.43, "RPBE": 0.8, "ωB97M-V on a cluster": 0.51}], "agreement": {"margin": 0.03, "all methods but RPBE and ωB97M-V on a cluster": {"on_each_member's_sign": {"agree": 1, "disagree": 0, "too_close_to_tell": 1}, "on_each_pair's_order": {"agree": 1, "disagree": 0}}, "all methods": {"on_each_member's_sign": {"agree": 1, "disagree": 1}, "on_each_pair's_order": {"agree": 1, "disagree": 0}}, "HSE06-D3(BJ) against r²SCAN+rVV10": {"on_each_member's_sign": {"agree": 1, "disagree": 0, "too_close_to_tell": 1}, "on_each_pair's_order": {"agree": 1, "disagree": 0}, "mean_difference": 0.03, "mean_absolute_difference_as_percent_of_the_mean_size": 13.0, "mean_absolute_difference_in_changes_between_members_as_percent_of_their_mean_size": 13.0}, "rev-vdW-DF2 against r²SCAN+rVV10": {"on_each_member's_sign": {"agree": 1, "disagree": 0, "too_close_to_tell": 1}, "on_each_pair's_order": {"agree": 1, "disagree": 0}, "mean_difference": 0.025, "mean_absolute_difference_as_percent_of_the_mean_size": 10.9, "mean_absolute_difference_in_changes_between_members_as_percent_of_their_mean_size": 6.5}, "RPBE against r²SCAN+rVV10": {"on_each_member's_sign": {"agree": 1, "disagree": 1}, "on_each_pair's_order": {"agree": 1, "disagree": 0}, "mean_difference": 0.38, "mean_absolute_difference_as_percent_of_the_mean_size": 165.2, "mean_absolute_difference_in_changes_between_members_as_percent_of_their_mean_size": 0.0}, "ωB97M-V on a cluster against r²SCAN+rVV10": {"on_each_member's_sign": {"agree": 1, "disagree": 1}, "on_each_pair's_order": {"agree": 1, "disagree": 0}, "mean_difference": 0.105, "mean_absolute_difference_as_percent_of_the_mean_size": 45.7, "mean_absolute_difference_in_changes_between_members_as_percent_of_their_mean_size": 6.5}}}, {"quantity": "the adsorption energy, in eV", "methods_and_checks": ["Plane-wave PAW DFT on slabs in VASP 6.6.1, with no zero-point terms. A learned potential proposed the structures, r²SCAN+rVV10 converged them, and any other method is a single point on those. This sort of step missed our check against measurements. Against 4 measured apparent activation energies, of silanes with silica's OH and of water with Al–CH₃, with zero-point terms added, r²SCAN+rVV10 was off by 0.27 eV on average (31% of their mean size), and too low in 2. On the same structures the error was 0.26 eV (30%) in HSE06-D3(BJ), 0.28 eV (33%) in rev-vdW-DF2, 0.48 eV (56%) in RPBE. Of 5 differences over 0.3 eV between those cases, r²SCAN+rVV10 had the right sign in 3, and was off by 0.45 eV (55%) on average. One reference was measured in supercritical CO₂, and one is our slope through two measured rates. No barrier of a metal precursor, or on a nitride, was checked. As a rough test of energies, one molecule's ligand exchanges in r²SCAN+rVV10 released this share of a whole cycle's measured heat, which includes the film's condensation: 72% for Al₂O₃. These checks, and any counts of repeated searches, are from calculations in our DFT code, another code. On our DFT code's structures for 81 cases, VASP's barriers and energies differed from that code's by a mean 0.016 eV in r²SCAN+rVV10 (1.4% of their mean size), by 0.009 eV or less in HSE06-D3(BJ) and RPBE (under 1%), and by 0.031 eV in rev-vdW-DF2 (3%). In the 38 quickest of 64 cases that were repeated whole, r²SCAN+rVV10's values differed by a median 0.013 eV (1%). But three of those searches ended with another path or site, and had values up to fourfold, or 1.5 eV, apart. RPBE has no dispersion term, so can put a state that dispersion binds, as it does a large adsorbed molecule, far too high. The methods' agreement is therefore also counted without it. A value “on a cluster” is a hybrid's on the slab, corrected to the named method on a cluster that is cut from it, and so isn't independent of that hybrid's."], "members": [{"member": "H₂O", "r²SCAN+rVV10": -1.01, "HSE06-D3(BJ)": -0.92, "rev-vdW-DF2": -0.94, "RPBE": -0.47, "ωB97M-V on a cluster": -0.88}, {"member": "NH₃", "note": "In its adsorbed state a bond of the surface's own has already changed.", "r²SCAN+rVV10": -1.08, "HSE06-D3(BJ)": -1.12, "rev-vdW-DF2": -1.03, "RPBE": -0.79, "ωB97M-V on a cluster": -1.08}], "agreement": {"margin": 0.03, "all methods but RPBE and ωB97M-V on a cluster": {"on_each_member's_sign": {"agree": 2, "disagree": 0}, "on_each_pair's_order": {"agree": 1, "disagree": 0}}, "all methods": {"on_each_member's_sign": {"agree": 2, "disagree": 0}, "on_each_pair's_order": {"agree": 1, "disagree": 0}}, "HSE06-D3(BJ) against r²SCAN+rVV10": {"on_each_member's_sign": {"agree": 2, "disagree": 0}, "on_each_pair's_order": {"agree": 1, "disagree": 0}, "mean_difference": 0.025, "mean_absolute_difference_as_percent_of_the_mean_size": 6.2, "mean_absolute_difference_in_changes_between_members_as_percent_of_their_mean_size": 185.7}, "rev-vdW-DF2 against r²SCAN+rVV10": {"on_each_member's_sign": {"agree": 2, "disagree": 0}, "on_each_pair's_order": {"agree": 1, "disagree": 0}, "mean_difference": 0.06, "mean_absolute_difference_as_percent_of_the_mean_size": 5.7, "mean_absolute_difference_in_changes_between_members_as_percent_of_their_mean_size": 28.6}, "RPBE against r²SCAN+rVV10": {"on_each_member's_sign": {"agree": 2, "disagree": 0}, "on_each_pair's_order": {"agree": 1, "disagree": 0}, "mean_difference": 0.415, "mean_absolute_difference_as_percent_of_the_mean_size": 39.7, "mean_absolute_difference_in_changes_between_members_as_percent_of_their_mean_size": 357.1}, "ωB97M-V on a cluster against r²SCAN+rVV10": {"on_each_member's_sign": {"agree": 2, "disagree": 0}, "on_each_pair's_order": {"agree": 1, "disagree": 0}, "mean_difference": 0.065, "mean_absolute_difference_as_percent_of_the_mean_size": 6.2, "mean_absolute_difference_in_changes_between_members_as_percent_of_their_mean_size": 185.7}}}, {"quantity": "the reaction energy, in eV", "methods_and_checks": ["Plane-wave PAW DFT on slabs in VASP 6.6.1, with no zero-point terms. A learned potential proposed the structures, r²SCAN+rVV10 converged them, and any other method is a single point on those. This sort of step missed our check against measurements. Against 4 measured apparent activation energies, of silanes with silica's OH and of water with Al–CH₃, with zero-point terms added, r²SCAN+rVV10 was off by 0.27 eV on average (31% of their mean size), and too low in 2. On the same structures the error was 0.26 eV (30%) in HSE06-D3(BJ), 0.28 eV (33%) in rev-vdW-DF2, 0.48 eV (56%) in RPBE. Of 5 differences over 0.3 eV between those cases, r²SCAN+rVV10 had the right sign in 3, and was off by 0.45 eV (55%) on average. One reference was measured in supercritical CO₂, and one is our slope through two measured rates. No barrier of a metal precursor, or on a nitride, was checked. As a rough test of energies, one molecule's ligand exchanges in r²SCAN+rVV10 released this share of a whole cycle's measured heat, which includes the film's condensation: 72% for Al₂O₃. These checks, and any counts of repeated searches, are from calculations in our DFT code, another code. On our DFT code's structures for 81 cases, VASP's barriers and energies differed from that code's by a mean 0.016 eV in r²SCAN+rVV10 (1.4% of their mean size), by 0.009 eV or less in HSE06-D3(BJ) and RPBE (under 1%), and by 0.031 eV in rev-vdW-DF2 (3%). In the 38 quickest of 64 cases that were repeated whole, r²SCAN+rVV10's values differed by a median 0.013 eV (1%). But three of those searches ended with another path or site, and had values up to fourfold, or 1.5 eV, apart. RPBE has no dispersion term, so can put a state that dispersion binds, as it does a large adsorbed molecule, far too high. The methods' agreement is therefore also counted without it. A value “on a cluster” is a hybrid's on the slab, corrected to the named method on a cluster that is cut from it, and so isn't independent of that hybrid's."], "members": [{"member": "H₂O", "r²SCAN+rVV10": 0.27, "HSE06-D3(BJ)": 0.23, "rev-vdW-DF2": 0.23, "RPBE": 0.41, "ωB97M-V on a cluster": 0.26}, {"member": "NH₃", "r²SCAN+rVV10": 0.74, "HSE06-D3(BJ)": 0.64, "rev-vdW-DF2": 0.7, "RPBE": 0.81}], "agreement": {"margin": 0.03, "all methods but RPBE and ωB97M-V on a cluster": {"on_each_member's_sign": {"agree": 2, "disagree": 0}, "on_each_pair's_order": {"agree": 1, "disagree": 0}}, "all methods": {"on_each_member's_sign": {"agree": 2, "disagree": 0}, "on_each_pair's_order": {"agree": 1, "disagree": 0}}, "HSE06-D3(BJ) against r²SCAN+rVV10": {"on_each_member's_sign": {"agree": 2, "disagree": 0}, "on_each_pair's_order": {"agree": 1, "disagree": 0}, "mean_difference": -0.07, "mean_absolute_difference_as_percent_of_the_mean_size": 13.9, "mean_absolute_difference_in_changes_between_members_as_percent_of_their_mean_size": 12.8}, "rev-vdW-DF2 against r²SCAN+rVV10": {"on_each_member's_sign": {"agree": 2, "disagree": 0}, "on_each_pair's_order": {"agree": 1, "disagree": 0}, "mean_difference": -0.04, "mean_absolute_difference_as_percent_of_the_mean_size": 7.9, "mean_absolute_difference_in_changes_between_members_as_percent_of_their_mean_size": 0.0}, "RPBE against r²SCAN+rVV10": {"on_each_member's_sign": {"agree": 2, "disagree": 0}, "on_each_pair's_order": {"agree": 1, "disagree": 0}, "mean_difference": 0.105, "mean_absolute_difference_as_percent_of_the_mean_size": 20.8, "mean_absolute_difference_in_changes_between_members_as_percent_of_their_mean_size": 14.9}}}]}